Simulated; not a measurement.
{"formula": "Cr3Nb6O11", "space_group": "P-3m1", "property": "magnetic ground state among collinear orders", "method": {"name": "r²SCAN+U (U = 1 eV on Cr)", "program": "dft", "known_error": "On oxides and halides with a U in our tests, it told rightly whether a magnet has a net moment or is an antiferromagnet in 158 of 184, missed measured ordered moments by 0.3 μB on average, and gave an order to 10 of 11 that really have none. Its competing phases and elements may have used any of our builds. Put on one zero, their energies agreed within 0.13 meV per atom in nine of ten, but about one magnetic run in fifty ended in another state."}, "notes": ["The moments are spins alone, and a site's is that within a sphere whose radius is about 0.4 of its atom's shortest bond.", "A label such as Cr1 counts that element's sites, in the structure's order.", "The polarisation is averaged over about 0.1 eV.", "Moments that are too large can reverse the polarisation's sign, as they do in iron."], "caution": "Some of these results are doubtful; see the notes after them.", "structure": {"cell": {"a": 6.118, "c": 7.433}, "sites": [["Cr", "1a", 0, 0, 0], ["Cr", "2d", "1/3", "2/3", 0.0659], ["Nb", "6i", 0.1536, 0.8464, 0.6497], ["O", "2d", "1/3", "2/3", 0.8037], ["O", "3f", 0.5, 0, 0.5], ["O", "6i", 0.1486, 0.8514, 0.1654]], "relaxed_in": "r²SCAN+U (U = 1 eV on Cr)", "starting_structure": "a guess, made by putting other elements into another crystal's structure, and relaxing or resizing it with learned potentials"}, "values": {"magnetic_order": "ferrimagnetic", "kind_of_order_is_decided_in_this_method": false, "net_moment_μB_per_formula_unit": 4.53, "magnetisation_T": 0.22, "site_moments_μB": {"Cr1": -2.37, "Cr2": 3.02}, "spin_polarisation_at_fermi_level_percent": 49, "list_of_orders": [{"order": "the ground state's order (spins opposed in all of the Cr1–Cr2 pairs at 3.57 Å and none of the Cr2–Cr2 pairs at 7.34 Å)", "energy_meV_per_magnetic_atom": -12.6}, {"order": "spins opposed in half of the Cr1–Cr2 pairs at 3.57 Å and none of the Cr2–Cr2 pairs at 7.34 Å", "energy_meV_per_magnetic_atom": -10.3}, {"order": "spins opposed in all of the Cr1–Cr2 pairs at 3.57 Å and all of the Cr2–Cr2 pairs at 7.34 Å", "energy_meV_per_magnetic_atom": -0.7}, {"order": "parallel spins", "energy_meV_per_magnetic_atom": 0}]}, "ground_state": {"method": "r²SCAN+U", "program": "dft", "energy_above_hull_meV_per_atom": 90}, "notes_on_the_results": {"notes": ["By their coarse meshes of k-points, the list's energies can be several meV off.", "The lowest calculated mixture of competing phases rests on the fitted energy of Cr, with which that metal's compounds are usually off by 0.1 eV for each of its atoms, and seldom by over 0.3. Alloys and other metal-rich compounds of Cr are left out in r²SCAN+U, and one of them might lower the mixture.", "The magnetic order is undecided, since the lowest states are too close to rank with confidence. One of them has opposed spins and no net moment, and the values are for another. Spins are opposed in all of the Cr1–Cr2 pairs at 3.57 Å and in none of the Cr2–Cr2 pairs at 3.67 Å.", "This is the lowest state found from ten collinear starts. The list's distances and energies, per Cr, are from rougher runs with fewer k-points, on the structure relaxed from parallel spins. With the two compared states relaxed and with the full k-points, this state lies 14.2 meV per Cr below parallel spins. The list leaves out further states, from +3.6 up.", "The electrons with a U may settle in several states, and this is the lowest that a search found in this cell. A run that starts from free atoms' orbitals, with high parallel spins, ends instead in another metallic state. That lies 2 meV per atom above the lowest state that a search of the orbitals finds, with both on a starting guess that a learned potential had relaxed and DFT hadn't.", "It isn't a half-metal: the majority spin has a gap of 0.35 eV, but the Fermi level lies 0.14 eV above it.", "The crystal comes out as a metal with its U, which suits insulators: a U favours moments, and an order of charges or orbitals that would open a gap can be missed."]}}